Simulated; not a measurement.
{"series": "Loss of an alkene from X in ZnX2, in the gas", "what_changes": "the ligand X", "about": "These values are gathered from the members' own records, and the series may have further members that aren't given here. A pair of members is compared in the methods that have both. The methods disagree on it if two put it in opposite orders, each by more than any stated margin, and it's otherwise too close to tell if one is within that margin. Signs are counted likewise. A percentage is null where the mean size is within the margin. Agreement between methods doesn't show that they're right.", "quantities": [{"quantity": "the reaction's enthalpy at 298 K, in kJ/mol", "methods_and_checks": ["Single points, in Gaussian bases, on PBE0-D3(BJ) structures, with shared vibrational and spin–orbit terms. CCSD(T) is in a triple-zeta basis, with MP2's correction to quadruple zeta. A member may never have been made. The check that follows covers only the members that are marked as within it. On 16 measured enthalpies of reductive elimination (of H2, CH4, SiH4 or a halogen, mostly from groups 13 and 14), ωB97M-V is off by a mean of 11 kJ/mol (3.7%), and passes the marks that were set beforehand."], "members": [{"member": "Zn(NHtBu)2 (X = NHtBu, tert-butylamido)", "ωB97M-V": 61.9, "PBE0-D3(BJ)": 67.9, "r²SCAN-D4": 63.1, "ωB97M(2)": 66.8, "CCSD(T)": 67.2}, {"member": "Zn(NEtMe)2 (X = NEtMe, ethylmethylamido)", "ωB97M-V": 82.6, "PBE0-D3(BJ)": 96.9, "r²SCAN-D4": 90.2, "ωB97M(2)": 86.0, "CCSD(T)": 83.0}, {"member": "Zn(NEt2)2 (X = NEt2, diethylamido)", "ωB97M-V": 82.9, "PBE0-D3(BJ)": 97.0, "r²SCAN-D4": 90.0, "ωB97M(2)": 85.9, "CCSD(T)": 82.7}, {"member": "Zn(NiPr2)2 (X = NiPr2, diisopropylamido)", "ωB97M-V": 77.0, "PBE0-D3(BJ)": 85.5, "r²SCAN-D4": 78.8, "ωB97M(2)": 80.6, "CCSD(T)": 79.2}, {"member": "Zn(OEt)2 (X = OEt, ethoxo)", "ωB97M-V": 49.1, "PBE0-D3(BJ)": 62.8, "r²SCAN-D4": 57.8, "ωB97M(2)": 50.9, "CCSD(T)": 47.7}, {"member": "Zn(OiPr)2 (X = OiPr, isopropoxo)", "ωB97M-V": 57.0, "PBE0-D3(BJ)": 66.4, "r²SCAN-D4": 63.8, "ωB97M(2)": 60.0, "CCSD(T)": 59.0}, {"member": "Zn(OtBu)2 (X = OtBu, tert-butoxo)", "ωB97M-V": 59.3, "PBE0-D3(BJ)": 64.0, "r²SCAN-D4": 63.6, "ωB97M(2)": 63.2, "CCSD(T)": 63.7}], "agreement": {"margin": 4.0, "all methods": {"on_each_member's_sign": {"agree": 7, "disagree": 0}, "on_each_pair's_order": {"agree": 13, "disagree": 0, "too_close_to_tell": 8}}, "PBE0-D3(BJ) against ωB97M-V": {"on_each_member's_sign": {"agree": 7, "disagree": 0}, "on_each_pair's_order": {"agree": 15, "disagree": 0, "too_close_to_tell": 6}, "mean_difference": 10.1, "mean_absolute_difference_as_percent_of_the_mean_size": 15.0, "mean_absolute_difference_in_changes_between_members_as_percent_of_their_mean_size": 29.5}, "r²SCAN-D4 against ωB97M-V": {"on_each_member's_sign": {"agree": 7, "disagree": 0}, "on_each_pair's_order": {"agree": 17, "disagree": 0, "too_close_to_tell": 4}, "mean_difference": 5.36, "mean_absolute_difference_as_percent_of_the_mean_size": 8.0, "mean_absolute_difference_in_changes_between_members_as_percent_of_their_mean_size": 21.7}, "ωB97M(2) against ωB97M-V": {"on_each_member's_sign": {"agree": 7, "disagree": 0}, "on_each_pair's_order": {"agree": 18, "disagree": 0, "too_close_to_tell": 3}, "mean_difference": 3.37, "mean_absolute_difference_as_percent_of_the_mean_size": 5.0, "mean_absolute_difference_in_changes_between_members_as_percent_of_their_mean_size": 6.9}, "CCSD(T) against ωB97M-V": {"on_each_member's_sign": {"agree": 7, "disagree": 0}, "on_each_pair's_order": {"agree": 16, "disagree": 0, "too_close_to_tell": 5}, "mean_difference": 1.81, "mean_absolute_difference_as_percent_of_the_mean_size": 3.4, "mean_absolute_difference_in_changes_between_members_as_percent_of_their_mean_size": 18.3}}}, {"quantity": "the saddle point's enthalpy over the separate reactants at 298 K, in kJ/mol", "methods_and_checks": ["Single points, in Gaussian bases, on PBE0-D3(BJ) structures, with shared vibrational and spin–orbit terms. CCSD(T) is in a triple-zeta basis, with MP2's correction to quadruple zeta. A member may never have been made. The check that follows covers only the members that are marked as within it. A check on 9 measured activation energies (of β-hydride elimination from alkyls of B, Al and Ga, and of the decay of SiH4, Si2H6 and GeH4) missed its marks, as only 5 gave a saddle in PBE0. With ωB97M-V added for such saddles, 9 of the same cases give one, and ωB97M-V is off by a mean of 10 kJ/mol (6.3%), and most on Si2H6, whose saddle lies under its products. Its changes between like molecules are 83% off, and too few are clear for a verdict."], "members": [{"member": "Zn(NHtBu)2 (X = NHtBu, tert-butylamido)", "ωB97M-V": 271.2, "PBE0-D3(BJ)": 259.1, "r²SCAN-D4": 254.5, "ωB97M(2)": 274.8, "CCSD(T)": 271.6}, {"member": "Zn(NEtMe)2 (X = NEtMe, ethylmethylamido)", "ωB97M-V": 267.6, "PBE0-D3(BJ)": 257.0, "r²SCAN-D4": 251.8, "ωB97M(2)": 267.9, "CCSD(T)": 264.2}, {"member": "Zn(NEt2)2 (X = NEt2, diethylamido)", "ωB97M-V": 267.3, "PBE0-D3(BJ)": 257.7, "r²SCAN-D4": 254.0, "ωB97M(2)": 267.7, "CCSD(T)": 264.6}, {"member": "Zn(NiPr2)2 (X = NiPr2, diisopropylamido)", "ωB97M-V": 257.6, "PBE0-D3(BJ)": 249.9, "r²SCAN-D4": 246.4, "ωB97M(2)": 259.7, "CCSD(T)": 255.3}, {"member": "Zn(OEt)2 (X = OEt, ethoxo)", "ωB97M-V": 251.1, "PBE0-D3(BJ)": 244.1, "r²SCAN-D4": 233.2, "ωB97M(2)": 251.9, "CCSD(T)": 253.6}, {"member": "Zn(OiPr)2 (X = OiPr, isopropoxo)", "ωB97M-V": 252.3, "PBE0-D3(BJ)": 245.7, "r²SCAN-D4": 232.2, "ωB97M(2)": 252.5, "CCSD(T)": 256.4}, {"member": "Zn(OtBu)2 (X = OtBu, tert-butoxo)", "ωB97M-V": 249.5, "PBE0-D3(BJ)": 241.0, "r²SCAN-D4": 225.3, "ωB97M(2)": 248.9, "CCSD(T)": 255.4}], "agreement": {"margin": 4.0, "all methods": {"on_each_member's_sign": {"agree": 7, "disagree": 0}, "on_each_pair's_order": {"agree": 12, "disagree": 0, "too_close_to_tell": 9}}, "PBE0-D3(BJ) against ωB97M-V": {"on_each_member's_sign": {"agree": 7, "disagree": 0}, "on_each_pair's_order": {"agree": 15, "disagree": 0, "too_close_to_tell": 6}, "mean_difference": -8.87, "mean_absolute_difference_as_percent_of_the_mean_size": 3.4, "mean_absolute_difference_in_changes_between_members_as_percent_of_their_mean_size": 22.6}, "r²SCAN-D4 against ωB97M-V": {"on_each_member's_sign": {"agree": 7, "disagree": 0}, "on_each_pair's_order": {"agree": 15, "disagree": 0, "too_close_to_tell": 6}, "mean_difference": -17.0, "mean_absolute_difference_as_percent_of_the_mean_size": 6.6, "mean_absolute_difference_in_changes_between_members_as_percent_of_their_mean_size": 48.4}, "ωB97M(2) against ωB97M-V": {"on_each_member's_sign": {"agree": 7, "disagree": 0}, "on_each_pair's_order": {"agree": 15, "disagree": 0, "too_close_to_tell": 6}, "mean_difference": 0.971, "mean_absolute_difference_as_percent_of_the_mean_size": 0.4, "mean_absolute_difference_in_changes_between_members_as_percent_of_their_mean_size": 14.9}, "CCSD(T) against ωB97M-V": {"on_each_member's_sign": {"agree": 7, "disagree": 0}, "on_each_pair's_order": {"agree": 12, "disagree": 0, "too_close_to_tell": 9}, "mean_difference": 0.643, "mean_absolute_difference_as_percent_of_the_mean_size": 1.2, "mean_absolute_difference_in_changes_between_members_as_percent_of_their_mean_size": 40.9}}}]}